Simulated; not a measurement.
{"formula": "RbAgBaBr4", "space_group": "P2_1/m", "property": "refractive index and optical absorption", "method": {"name": "r²SCAN+rVV10 by independent particles, moved to HSE06's gap, without excitons, local fields, phonons or spin–orbit coupling", "program": "dft", "known_error": "In our tests on 54 crystals with direct gaps over 1.2 eV, it missed the refractive index measured below the gap by 3% on average, while Abbe numbers were about a quarter too high, and absorption near the edge was often only half the measured."}, "notes": ["The onsets rest on HSE06's gap, which is too narrow in such halides, and leave out excitons, which lower a real edge and so take back part of that error. In our tests on five, that gap lay from 1.5 eV under the measured edge of absorption to 0.3 above it.", "The remaining notes are on the crystal's structure and ground state.", "r²SCAN+rVV10 puts Cu's and Ag's filled d levels too high, so such a compound's gap is typically 1 to 2 eV too narrow, and can close."], "values": {"refractive_index_at_long_wavelengths": 1.81, "electronic_permittivity": 3.29, "refractive_index_at_589_nm": 1.85, "refractive_index_at_589_nm_by_polarisation": {"along b": 1.83, "at 47° from a": 1.86, "at 28° from c": 1.88}, "birefringence_at_long_wavelengths": 0.048, "birefringence_at_589_nm": 0.052, "abbe_number": 30, "onset_of_direct_absorption_at_1_per_μm_eV": 4.33, "onset_above_band_gap_eV": 0.26, "onset_of_direct_absorption_at_10_per_μm_eV": 5.47, "direct_absorption_at_589_nm_per_μm": 0, "efficiency_of_an_ideal_solar_cell_0.5_μm_thick_by_direct_absorption_percent": 0.0}, "structure": {"cell": {"a": 7.411, "b": 7.295, "c": 9.369, "beta": 109}, "sites": [["Rb", "2e", 0.2316, 0.25, 0.0559], ["Ag", "2e", 0.7593, 0.25, 0.6921], ["Ba", "2e", 0.2403, 0.25, 0.5601], ["Br", "2e", 0.5654, 0.25, 0.3983], ["Br", "2e", 0.576, 0.25, 0.8854], ["Br", "4f", 0.0254, 0.513, 0.733]], "relaxed_in": "r²SCAN+rVV10", "starting_structure": "a calculated one from the Alexandria database"}, "ground_state": {"method": "r²SCAN+rVV10", "program": "dft", "energy_above_hull_meV_per_atom": 47, "magnetic_order": "none"}, "notes_on_the_results": {"notes": ["Every transition is moved up by 0.73 eV, which makes the least direct gap 4.11 eV, as in HSE06. The band gap in HSE06 is 4.07 eV, and without phonons nothing is absorbed between the two.", "The transition across r²SCAN+rVV10's least direct gap, at Γ, is weak: its Kane energy 2|p|²/m is 0.96 eV, as a mean over polarisations. The first transition at that point whose mean Kane energy is 1 eV or more lies 0.39 eV higher.", "Some polarisation reaches 1 per μm at 4.13 eV, and at 4.59 eV all of them do, a spread of 0.46 eV. The first polarisation lies along b and the last along a, 90° apart.", "Up to 11 eV, the mean ε₂, smoothed by 0.1 eV, has peaks of 2.8 at 6.3 eV and 5.7 at 8.7 eV."]}, "run_times": {"this_property": ["HSE06 single point with band energies (14 atoms, 18 k-points, bands at 4 k-points): 20 s on 16 vCPUs (Intel Xeon).", "r²SCAN+rVV10 single point with independent-particle optics (14 atoms, 36 k-points, 18-point k-mesh for the optics, 158 bands, k·p interpolation between the k-points): 97 s on 4 vCPUs (Intel Xeon).", "r²SCAN+rVV10 single point with independent-particle optics (14 atoms, 36 k-points, 1 k-point for the optics, 44 empty bands): 57 s on 4 vCPUs (Intel Xeon).", "Together these used 16 vCPU-minutes."]}}